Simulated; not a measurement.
{"formula": "SrCaCu(PO4)2", "space_group": "P-1", "property": "altermagnetism and spin splitting", "method": {"name": "r²SCAN+U (U = 3 eV on Cu)", "program": "dft", "known_error": "Its classing of a given order agreed with a second analysis for all 137 antiferromagnets in our tests, so it is as sure as the calculated order and structure."}, "notes": ["These values belong to the calculated collinear order, which may well not be the real one, and another order would have others.", "The remaining notes are on the crystal's structure and ground state.", "In our tests on ten oxides and oxychlorides of divalent Cu, the gap in r²SCAN with a U missed measured ones by 0.4 eV on average, and was from 1.0 too narrow to 0.4 too wide.", "r²SCAN+U can choose the wrong magnetic order, or give one to a crystal that really has none."], "values": {"is_altermagnet": false, "largest_spin_moment_within_a_sphere_μB": 0.73}, "structure": {"cell": {"a": 5.824, "b": 6.789, "c": 9.141, "alpha": 108.24, "beta": 103.16, "gamma": 98.28}, "sites": [["Sr", "2i", 0.2105, 0.1927, 0.4272], ["Ca", "2i", 0.519, 0.4204, 0.1678], ["Cu", "2i", 0.1482, 0.8435, 0.042], ["P", "2i", 0.1199, 0.5848, 0.2703], ["P", "2i", 0.3481, 0.0315, 0.7939], ["O", "2i", 0.0973, 0.4036, 0.1085], ["O", "2i", 0.0934, 0.457, 0.6636], ["O", "2i", 0.1515, 0.9314, 0.8567], ["O", "2i", 0.1353, 0.7968, 0.2408], ["O", "2i", 0.2358, 0.9957, 0.6185], ["O", "2i", 0.3613, 0.5799, 0.3819], ["O", "2i", 0.4364, 0.0835, 0.1865], ["O", "2i", 0.456, 0.2688, 0.8985]], "relaxed_in": "r²SCAN+U (U = 3 eV on Cu)", "starting_structure": "a calculated one from the Materials Project"}, "ground_state": {"method": "r²SCAN+U", "program": "dft", "energy_above_hull_meV_per_atom": 21, "magnetic_order": "antiferromagnetic"}, "notes_on_the_results": {"notes": ["In the calculated order, spins are opposed in all of the Cu–Cu pairs at 3.09 Å. The real crystal's pattern can be another.", "It isn't an altermagnet, since an inversion takes one spin's atoms to the other's, which makes the two spins' bands the same at every k-point. None of the orders that were searched is one."]}}